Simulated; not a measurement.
{"formula": "ScMgZn4", "space_group": "F-43m", "property": "optical response and colour of a metal", "method": {"name": "r²SCAN", "program": "dft", "known_error": "In our tests on 21 metals, its reflectance near 633 nm missed the measured one by 4 percentage points in the median, but by 19 to 28 in copper, TiN and AuAl₂, and in an earlier test by 38 in VN."}, "notes": ["The spectrum is that of independent particles, without local fields or spin–orbit coupling. The free electrons' damping isn't calculated, but taken as 0.1 eV. The transitions between bands are smeared by 0.1 eV, and their lifetimes, which would smooth peaks and dips, are left out.", "A reflectance is a flat surface's at normal incidence, and the colour is that of its mirror reflection in daylight. They and ε are means over polarisations. The film is free-standing and has that mean ε, and the sunlight is AM1.5G. The sphere is far smaller than the wavelength, and a value for a range is a mean over photon energy. The dip is the lowest clear local minimum from 390 to 750 nm, and its place is only rough.", "The lowest plasmon is taken as the first energy at which ε₁ rises through zero with an ε₂ under 2, or under 5 if that zero is sharp. The strongest peak of energy loss can lie far higher. Over 8 eV ε₁ often grazes zero, so the plasmon can be many eV wide, and another zero could have counted. Its energy hasn't been tested against measurement."], "structure": {"cell": {"a": 7.316}, "sites": [["Sc", "4a", 0, 0, 0], ["Mg", "4c", 0.25, 0.25, 0.25], ["Zn", "16e", 0.6259, 0.6259, 0.6259]], "relaxed_in": "r²SCAN", "starting_structure": "a calculated one from the Alexandria database"}, "values": {"unscreened_plasma_energy_of_free_electrons_eV": 5.49, "lowest_plasmon_eV": 12.85, "interband_onset_eV": null, "reflectance_percent": {"450 nm": 57, "550 nm": 66, "633 nm": 75, "650 nm": 75}, "permittivity_at_633_nm": {"ε1": -18, "ε2": 18}, "dip_in_reflectance": {"wavelength_nm": 570, "reflectance_percent": 65}, "interband_ε2": {"0.5 eV": 29, "0.75 eV": 58, "1 eV": 60, "1.25 eV": 33, "1.5 eV": 43, "2 eV": 16, "3 eV": 11, "5 eV": 6.4}, "plasmonic_quality_−ε1/ε2_at_633_nm": 0.99, "colour_CIELAB": {"L*": 86, "a*": -1, "b*": 8, "C*": 8}, "sunlight_absorbed_by_an_opaque_piece_percent": 31, "daylight_through_a_10_nm_film_percent": 23, "absorption_of_a_small_sphere_in_water_um2_per_um3": {"400 to 700 nm": 17, "700 to 1350 nm": 3.2}, "mean_interband_ε2_from_800_to_2500_nm": 47}, "ground_state": {"method": "r²SCAN", "program": "dft", "energy_above_hull_meV_per_atom": 37, "magnetic_order": "none"}, "notes_on_the_results": {"notes": ["The mean ε₁ first rises through zero at 3.50 eV, but with an ε₂ of 9.8 that is too damped to count as a plasmon. The lowest zero that is sharp, or has little loss, is the plasmon at 12.85 eV.", "Up to 8 eV, the mean ε₂ of the transitions between bands has local peaks of 66 at 0.9 eV and 14 at 4.2 eV. It is already over 1 at 0.3 eV, the lowest energy that is looked at, so no onset is given. A clear window, in which it stays under 1 just above the plasmon, is looked for only where the plasmon lies under 5 eV.", "Between 0.5 and 5 eV, a small sphere of it in water absorbs with its most prominent peak at 3.37 eV, where its cross-section for each volume is 41 μm² per μm³ and ε is −2.6 + 8.7i. By 5 eV that cross-section has risen further, to 66. The sphere's plasmon needs ε₁ near −3.5 and a small ε₂.", "The remaining notes are on the crystal's structure and ground state.", "The crystal lies 37 meV per atom above another structure of this formula, one built by analogy with a form of PrMgZn₄, in space group P6/mmm."]}, "run_times": {"this_property": ["r²SCAN single point with independent-particle optics (6 atoms, 9×9×9 k-mesh, 73 bands, k·p interpolation between the k-points): 45 s on 4 vCPUs (Intel Xeon)."]}}